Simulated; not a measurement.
{"title": "Si₂H₆(g) → SiH₃* + SiH₃*, at neighbouring atoms of two dimers in one row (bare Si and bare Ge) on otherwise H-covered Si(001)-2×1", "sort": "dissociative adsorption", "process": "epitaxy on Si from the vapour, or its doping, pretreatment or contamination", "equation": "Si₂H₆(g) → SiH₃* + SiH₃*", "surface": "H-covered Si(001)-2×1: rows of dimers, eight to a cell. Each dangling bond bears H, except at the reacting site. The site is neighbouring atoms of two dimers in one row (Si and Ge), which are bare. What it costs to uncover a site isn't counted. In the equation, * marks a group on the surface.", "molecules": ["disilane"], "series": [{"series": "dissociative adsorption, as the site changes (reaction: Si₂H₆(g) → SiH₃* + SiH₃*; crystal: Si; face: (001)-2×1; cover of the other sites: H; site's atoms: Si and Ge)", "what_changes": "the site", "here": "at neighbouring atoms of two dimers in one row (bare Si and bare Ge)"}, {"series": "dissociative adsorption, as the reaction changes (crystal: Si; face: (001)-2×1; cover of the other sites: H; at neighbouring atoms of two dimers in one row (bare Si and bare Ge))", "what_changes": "the reaction", "here": "Si₂H₆(g) → SiH₃* + SiH₃*"}, {"series": "dissociative adsorption, as the site's atoms change (reaction: Si₂H₆(g) → SiH₃* + SiH₃*; crystal: Si; face: (001)-2×1; cover of the other sites: H; site: neighbouring atoms of two dimers in one row)", "what_changes": "the site's atoms", "here": "at neighbouring atoms of two dimers in one row (bare Si and bare Ge)"}], "method": {"slab": "The slab has 7 atomic layers, and was built at the bulk's r²SCAN+rVV10 lattice constants. Its lowest two layers are held, as is the underside's ending of H. The top's reconstruction and cover were chosen, and weren't tested against others. For this record DFT relaxed all but the 64 held atoms of the slab's 158 (GeSi₁₁₁H₄₆), in a periodic cell of 15.37 by 15.37 Å at 90° (2.36 nm²) that is 27.5 Å high.", "dft": "Plane-wave PAW DFT in our DFT code, with a cutoff of 510 eV (around which the plane waves fade out), the single k-point (0.25, 0.25), Gaussian smearing of 0.02 eV and a dipole correction. Each gas is one molecule in a box, at the same cutoff. Structures were converged on r²SCAN+rVV10's own forces, to 0.03 eV/Å unless a doubt says otherwise, by our optimiser, in which a learned potential only chooses the next point. Each energy is then a single point with a search for lower electronic states, magnetic ones included. The values in HSE06-D3(BJ), rev-vdW-DF2 and RPBE are such single points on r²SCAN+rVV10's structures, and not those methods' own minima or saddles. RPBE has no dispersion term, so can put a state that dispersion binds, as it does a large adsorbed molecule, far too high.", "search": "Paths were searched with the potential PET-MAD (PET-MAD-S 1.6, learned from r²SCAN without spin), with D3(BJ) added. From 2 choices of reacting atoms it relaxed 104 poses with the bonds half made, tried to climb from 18 of them to saddles, and drove the bonds from 10 other starts, and found 10 paths, repeats included. The choices were of these sorts: SiH₃ goes to the Si atom and SiH₃ to the Ge atom; SiH₃ goes to the Ge atom and SiH₃ to the Si atom. DFT puts this surface lowest with opposed spins on its two bare atoms, but the potential knows no spin and searched on the closed shell's structure, so a radical's route could have been missed. 2 of the lowest paths were then tried in DFT. The record gives one that runs downhill from the gas if there is one, and otherwise the lowest, preferring those without side reactions. Each saddle has a negative curvature in DFT, and was followed down on both sides. A lower path, or another reaction altogether, may exist. Any barrier between the gas and the path's start wasn't searched for in DFT.", "zero_point_terms": "They are harmonic, from the vibrations of 17 atoms at and around the reacting bonds, with all the others held. Each is for r²SCAN+rVV10's own states, and needn't suit a method whose value is between others."}, "known_errors": ["This sort of step missed our check against measurements. Against 3 measured activation energies of hydrides' and HCl's sticking on Si(001) and Ge(001), with zero-point terms added and the lowest of our mechanisms for each, r²SCAN+rVV10 was off by 0.33 eV on average (98% of their mean size), and too low in each. On the same structures the error was 0.26 eV (77%) in HSE06-D3(BJ), 0.21 eV (62%) in rev-vdW-DF2, 0.19 eV (57%) in RPBE. An apparent activation energy of sticking is only a rough measure of the saddle's energy from the gas.", "In 94 random steps of this kind, a second search with two to four times the tries found a path more than 0.1 eV lower, or one with no barrier, in 6, where barriers averaged 1.0 eV. Six slower ones hadn't ended, and neither search can find a mechanism that wasn't among its routes.", "On our structures, mostly of non-metals, VASP's single points repeated 133 of r²SCAN+rVV10's barriers to 0.008 eV on average (1% of their mean size), and 159 reaction energies to 0.012 eV (1%). A finer k-mesh moved such values by under 0.01 eV on average (under 1%), and by 0.17 eV at most.", "Energies are electronic ones, extrapolated to no smearing, with no zero-point, thermal or entropy terms and no spin–orbit coupling. They hold for this slab and coverage, and the slab's size wasn't varied for this case."], "reacting_bonds": {"site_and_mechanism": "SiH₃ goes to the Ge atom and SiH₃ to the Si atom", "bonds_to_form": ["Si159–Ge15", "Si160–Si11"], "bonds_to_break": ["Si159–Si160"]}, "outcome": "One saddle was found on the path.", "values": [{"quantity": "barrier", "definition": "The energy of the saddle less that of the adsorbed complex. The path itself starts 0.08 eV above the latter, and no barrier between those two was calculated.", "eV": {"r²SCAN+rVV10": 0.33, "HSE06-D3(BJ)": 0.37, "rev-vdW-DF2": 0.38, "RPBE": 0.44}, "agreement": "The slab's 3 methods with dispersion span 0.05 eV, or 15% of r²SCAN+rVV10's value.", "zero_point_term_to_add_eV": {"r²SCAN+rVV10": 0.01}}, {"quantity": "saddle's energy from the gas", "definition": "The energy of the saddle less that of the reactants apart. It's negative where the saddle lies below the gas's level.", "eV": {"r²SCAN+rVV10": -0.14, "HSE06-D3(BJ)": -0.29, "rev-vdW-DF2": -0.29, "RPBE": 0.53}, "agreement": "The slab's 3 methods with dispersion agree on the sign, and span 0.15 eV, or 107% of r²SCAN+rVV10's value. RPBE, without dispersion, has the opposite sign to r²SCAN+rVV10.", "zero_point_term_to_add_eV": {"r²SCAN+rVV10": 0.02}}, {"quantity": "reverse barrier", "definition": "The energy of the saddle less that of the path's end.", "eV": {"r²SCAN+rVV10": 2.43, "HSE06-D3(BJ)": 2.51, "rev-vdW-DF2": 2.22, "RPBE": 2.39}, "agreement": "The slab's 3 methods with dispersion span 0.29 eV, or 12% of r²SCAN+rVV10's value.", "zero_point_term_to_add_eV": {"r²SCAN+rVV10": -0.03}}, {"quantity": "largest rise", "definition": "Each method's own largest rise from one state to a later one, between the reactants and the products, among the states that it calculated. In r²SCAN+rVV10 it's from the adsorbed complex to the saddle.", "eV": {"r²SCAN+rVV10": 0.33, "HSE06-D3(BJ)": 0.37, "rev-vdW-DF2": 0.38, "RPBE": 0.53}, "agreement": "The slab's 3 methods with dispersion span 0.05 eV, or 15% of r²SCAN+rVV10's value.", "zero_point_term_to_add_eV": {"r²SCAN+rVV10": 0.01}}, {"quantity": "adsorption energy", "definition": "The energy of the adsorbed complex less that of the reactants apart. It's negative where the gas binds, before it reacts. Only places near the reacting sites were searched.", "eV": {"r²SCAN+rVV10": -0.47, "HSE06-D3(BJ)": -0.66, "rev-vdW-DF2": -0.67, "RPBE": 0.09}, "agreement": "The slab's 3 methods with dispersion agree on the sign, and span 0.20 eV, or 43% of r²SCAN+rVV10's value. RPBE, without dispersion, has the opposite sign to r²SCAN+rVV10.", "zero_point_term_to_add_eV": {"r²SCAN+rVV10": 0.01}}, {"quantity": "reaction energy", "definition": "The energy of the path's end less that of the reactants apart. It's negative where the step releases energy. The product is the minimum in which this path ends, and may not be the lowest.", "eV": {"r²SCAN+rVV10": -2.57, "HSE06-D3(BJ)": -2.81, "rev-vdW-DF2": -2.51, "RPBE": -1.85}, "agreement": "The slab's 3 methods with dispersion agree on the sign, and span 0.30 eV, or 12% of r²SCAN+rVV10's value. RPBE, without dispersion, has the same sign as r²SCAN+rVV10.", "zero_point_term_to_add_eV": {"r²SCAN+rVV10": 0.05}}], "rate_constants": {"about": "log₁₀ of rates in s⁻¹ over one saddle at one site, by harmonic transition-state theory. Each takes its method's energies, and r²SCAN+rVV10's quantum vibrations of the atoms that the zero-point terms cover, with those under 50 cm⁻¹ raised to that. The spread is that of the methods with dispersion. It isn't the whole error, since tunnelling, other paths, anharmonic motion and the other atoms' entropy are left out. None is given where a barrier is too low for the theory, or from a molecule that the method binds by under 3kT. They haven't been checked against measurements, and aren't rates of growth or etching.", "tables": [{"of": "From the gas over the saddle. It's for a free site and an ideal gas at 1 Torr, and holds while adsorbed molecules mostly desorb again. None is given where they would mostly fill the site.", "rates": [{"celsius": 400, "log10_per_second": {"r²SCAN+rVV10": 2.1, "HSE06-D3(BJ)": 3.3, "rev-vdW-DF2": 3.3, "RPBE": -2.9}, "spread_in_decades": 1.2}, {"celsius": 600, "log10_per_second": {"r²SCAN+rVV10": 2.1, "HSE06-D3(BJ)": 3.0, "rev-vdW-DF2": 3.0, "RPBE": -1.8}, "spread_in_decades": 0.9}, {"celsius": 800, "log10_per_second": {"r²SCAN+rVV10": 2.1, "HSE06-D3(BJ)": 2.8, "rev-vdW-DF2": 2.8, "RPBE": -1.1}, "spread_in_decades": 0.7}, {"celsius": 1000, "log10_per_second": {"r²SCAN+rVV10": 2.1, "HSE06-D3(BJ)": 2.7, "rev-vdW-DF2": 2.7, "RPBE": -0.5}, "spread_in_decades": 0.6}]}, {"of": "From the adsorbed complex over the saddle. The molecule can desorb instead, so this doesn't rank gases by how readily they react.", "rates": [{"celsius": 400, "log10_per_second": {"r²SCAN+rVV10": 9.5, "HSE06-D3(BJ)": 9.2, "rev-vdW-DF2": 9.1, "RPBE": null}, "spread_in_decades": 0.4}, {"celsius": 600, "log10_per_second": {"r²SCAN+rVV10": 10.1, "HSE06-D3(BJ)": 9.9, "rev-vdW-DF2": 9.8, "RPBE": null}, "spread_in_decades": 0.3}, {"celsius": 800, "log10_per_second": {"r²SCAN+rVV10": 10.4, "HSE06-D3(BJ)": 10.3, "rev-vdW-DF2": 10.2, "RPBE": null}, "spread_in_decades": 0.2}, {"celsius": 1000, "log10_per_second": {"r²SCAN+rVV10": 10.7, "HSE06-D3(BJ)": 10.5, "rev-vdW-DF2": 10.5, "RPBE": null}, "spread_in_decades": 0.2}]}, {"of": "Backwards from the path's end over the saddle.", "rates": [{"celsius": 400, "log10_per_second": {"r²SCAN+rVV10": -5.8, "HSE06-D3(BJ)": -6.4, "rev-vdW-DF2": -4.2, "RPBE": -5.4}, "spread_in_decades": 2.2}, {"celsius": 600, "log10_per_second": {"r²SCAN+rVV10": -1.6, "HSE06-D3(BJ)": -2.1, "rev-vdW-DF2": -0.4, "RPBE": -1.4}, "spread_in_decades": 1.7}, {"celsius": 800, "log10_per_second": {"r²SCAN+rVV10": 1.0, "HSE06-D3(BJ)": 0.6, "rev-vdW-DF2": 2.0, "RPBE": 1.2}, "spread_in_decades": 1.4}, {"celsius": 1000, "log10_per_second": {"r²SCAN+rVV10": 2.7, "HSE06-D3(BJ)": 2.4, "rev-vdW-DF2": 3.6, "RPBE": 2.9}, "spread_in_decades": 1.2}]}]}, "notes": ["HSE06-D3(BJ)'s values are less sure, since the program warned of the saddle (dispersion reference change)."], "states": {"about": "All of these are r²SCAN+rVV10's, unless a key names another method. An atom's number is its place in the cell, and a bonded neighbour is any atom within about 1.3 times the sum of the covalent radii, which at a saddle can be a mere contact. Energies count from the surface before the step, with any arriving gas far away. An imaginary wavenumber is from DFT's curvature along a direction that the optimiser's model gave, so its size is a lower limit. Stiff vibrations are the harmonic ones above 1300 cm⁻¹, of the atoms around the reacting bonds alone. Bader's charges are left out where their basins were doubtful, and on a slab with covalent bonds between like atoms, where their signs can mislead. Löwdin's are on another scale, and are too positive by the electrons that their orbitals miss, as their mean shows. Atoms' moments are Hirshfeld's. A slab's gap and edges are those of the whole thin slab at its k-points, surface states and underside included, so they aren't the material's own. Those points omit Γ, so they can overstate even the slab's gap, and serve only to compare states. Where a molecule has no bound empty level, its LUMO is a state of its box. The dipole is the whole cell's, and is positive where its positive end is on top.", "in_order": [{"state": "the surface before the step", "is": "a minimum", "stiff_vibrations_per_cm": [2157, 2160], "bonded_neighbours_Å": {"Si11": "Si27 2.33, Si23 2.33, Si12 2.40", "Ge15": "Si31 2.39, Si27 2.39, Si16 2.46"}, "loewdin_charges_e": {"Si11": 0.03, "Ge15": -0.05, "mean of all atoms": 0.04}, "moments_muB": {"cell": 0.0, "Si11": 0.56, "Ge15": -0.52}, "gap_eV": {"r²SCAN+rVV10": 1.06, "HSE06-D3(BJ)": 1.41}, "band_edges_from_the_vacuum_eV": {"r²SCAN+rVV10": {"highest_filled": -5.13, "lowest_empty": -4.07}, "HSE06-D3(BJ)": {"highest_filled": -5.3, "lowest_empty": -3.88}}, "dipole_e_Å": 0.19}, {"state": "the arriving gas", "is": "a molecule of Si₂H₆", "lengths_Å": {"Si159–Si160": 2.34}, "stiff_vibrations_per_cm": [2209, 2214, 2215, 2216, 2224, 2225], "bonded_neighbours_Å": {"Si159": "H164 1.48, H165 1.48, H166 1.48, Si160 2.34", "Si160": "H163 1.48, H162 1.48, H161 1.48, Si159 2.34"}, "loewdin_charges_e": {"Si159": 0.4, "Si160": 0.4, "mean of all atoms": 0.05}, "homo_lumo_gap_eV": {"r²SCAN+rVV10": 7.19, "HSE06-D3(BJ)": 7.45}}, {"state": "the adsorbed complex", "is": "a minimum off the path, the lowest that was found with the gas whole, which may lie at another site", "energy_eV": -0.47, "lengths_Å": {"Si159–Si160": 2.33, "H163–Si11": 1.8, "Si160–Si11": 3.14}, "stiff_vibrations_per_cm": [1783, 2133, 2156, 2217, 2230, 2233, 2236, 2258], "bonded_neighbours_Å": {"Si11": "H163 1.80, Si27 2.32, Si23 2.33, Si12 2.40", "Si159": "H164 1.48, H166 1.48, H165 1.48, Si160 2.33", "Si160": "H161 1.48, H162 1.48, H163 1.56, Si159 2.33", "H163": "Si160 1.56, Si11 1.80"}, "loewdin_charges_e": {"Si11": 0.23, "Si159": 0.4, "Si160": 0.49, "H163": -0.09, "mean of all atoms": 0.04}, "gap_eV": {"r²SCAN+rVV10": 1.17, "HSE06-D3(BJ)": 1.53}, "dipole_e_Å": 0.52, "other_bonds_since_the_reactants": "Si11–H163 formed"}, {"state": "the path's start", "is": "a minimum", "energy_eV": -0.38, "lengths_Å": {"Si159–Ge15": 3.91, "Si160–Si11": 3.49, "Si159–Si160": 2.34}}, {"state": "the saddle", "is": "a saddle", "energy_eV": -0.14, "lengths_Å": {"Si159–Ge15": 3.06, "Si160–Si11": 2.81, "Si159–Si160": 2.4}, "angles_deg": {"Si160–Si159–Ge15": 83, "Si159–Si160–Si11": 82}, "imaginary_wavenumber_per_cm": 104, "stiff_vibrations_per_cm": [2063, 2109, 2156, 2156, 2168, 2191, 2206, 2242], "bonded_neighbours_Å": {"Si11": "Si27 2.32, Si23 2.35, Si12 2.41, Si160 2.81", "Ge15": "Si27 2.38, Si31 2.43, Si16 2.47", "Si159": "H164 1.48, H165 1.48, H166 1.50, Si160 2.40", "Si160": "H162 1.49, H163 1.49, H161 1.51, Si159 2.40, Si11 2.81"}, "loewdin_charges_e": {"Si11": 0.07, "Ge15": -0.12, "Si159": 0.39, "Si160": 0.35, "mean of all atoms": 0.04}, "gap_eV": {"r²SCAN+rVV10": 1.03, "HSE06-D3(BJ)": 1.28}, "dipole_e_Å": 0.12}, {"state": "the path's end", "is": "a minimum", "energy_eV": -2.57, "lengths_Å": {"Si159–Ge15": 2.37, "Si160–Si11": 2.35, "Si159–Si160": 4.12}, "stiff_vibrations_per_cm": [2150, 2155, 2191, 2201, 2204, 2213, 2216, 2219], "bonded_neighbours_Å": {"Si11": "Si160 2.35, Si27 2.35, Si23 2.35, Si12 2.41", "Ge15": "Si159 2.37, Si27 2.40, Si31 2.40, Si16 2.45", "Si159": "H165 1.48, H166 1.48, H164 1.49, Ge15 2.37", "Si160": "H163 1.49, H161 1.49, H162 1.49, Si11 2.35"}, "loewdin_charges_e": {"Si11": -0.01, "Ge15": -0.11, "Si159": 0.44, "Si160": 0.4, "mean of all atoms": 0.04}, "gap_eV": {"r²SCAN+rVV10": 1.98, "HSE06-D3(BJ)": 2.44}, "dipole_e_Å": 0.22}]}, "structures": {"about": "Positions in Å of the reacting groups and the atoms that hold them, with the vacuum along +z. The slab is periodic in its plane, so two bonded atoms may be printed a cell apart. The minima and saddles are r²SCAN+rVV10's.", "the path's start": "Si11 8.45 7.67 14.88; Si12 10.84 7.68 14.97; Ge15 8.40 11.54 15.02; Si16 10.86 11.54 14.99; Si23 7.79 5.74 13.75; Si27 7.77 9.60 13.78; Si31 7.79 13.48 13.76; Si159 8.36 9.21 18.16; Si160 6.22 8.63 17.39; H161 5.22 8.92 18.45; H162 5.84 9.41 16.18; H163 6.13 7.18 17.07; H164 9.27 9.62 17.07; H165 8.26 10.34 19.12; H166 8.96 8.04 18.86", "the saddle": "Si11 8.43 7.75 14.87; Si12 10.84 7.68 14.98; Ge15 8.38 11.45 15.10; Si16 10.85 11.55 14.98; Si23 7.77 5.77 13.79; Si27 7.80 9.63 13.67; Si31 7.78 13.43 13.82; Si159 8.69 9.75 17.63; Si160 6.68 8.71 16.85; H161 6.05 9.35 18.06; H162 5.88 9.22 15.71; H163 6.43 7.26 17.13; H164 9.99 9.66 16.94; H165 8.53 11.00 18.41; H166 8.74 8.67 18.67", "the path's end": "Si11 8.38 7.67 15.00; Si12 10.79 7.68 15.00; Ge15 8.39 11.53 15.04; Si16 10.84 11.53 14.98; Si23 7.80 5.76 13.74; Si27 7.79 9.59 13.76; Si31 7.80 13.47 13.76; Si159 7.71 11.66 17.31; Si160 7.29 7.57 17.08; H161 6.41 8.75 17.24; H162 6.44 6.35 17.11; H163 8.24 7.52 18.22; H164 8.18 12.95 17.86; H165 6.23 11.58 17.45; H166 8.34 10.56 18.09"}, "run_times": ["relaxations with the learned potential PET-MAD and D3(BJ) (158 atoms): 27 s on 8 vCPUs (Intel Xeon).", "r²SCAN+rVV10 relaxation in our DFT code, with the learned potential PET-MAD choosing the steps, 9 runs (158 to 166 atoms): 55 to 646 s each on 16 vCPUs (AMD EPYC, Intel Xeon).", "r²SCAN+rVV10 single point in our DFT code, with a search for lower electronic states, 11 runs (158 to 166 atoms): 135 to 1,122 s each on 16 vCPUs (AMD EPYC, Intel Xeon).", "search for the step's paths with the learned potential PET-MAD and D3(BJ) (166 atoms): 5,486 s on 16 vCPUs (AMD EPYC).", "r²SCAN+rVV10 relaxation of a molecule in our DFT code, with the learned potential PET-MAD choosing the steps (8 atoms): 16 s on 8 vCPUs (AMD EPYC).", "r²SCAN+rVV10 single point of a molecule in our DFT code, with a search for lower electronic states (8 atoms): 25 s on 8 vCPUs (AMD EPYC).", "r²SCAN+rVV10 search for saddles and their ends in our DFT code, with the learned potential PET-MAD choosing the steps (166 atoms): 3,110 s on 16 vCPUs (Intel Xeon).", "rev-vdW-DF2 single point of a molecule in our DFT code, with a search for lower electronic states (8 atoms): 11 s on 8 vCPUs (AMD EPYC).", "RPBE single point of a molecule in our DFT code, with a search for lower electronic states (8 atoms): 6 s on 8 vCPUs (AMD EPYC).", "HSE06-D3(BJ) single point of a molecule in our DFT code, with a search for lower electronic states (8 atoms): 13 s on 8 vCPUs (AMD EPYC).", "rev-vdW-DF2 single point in our DFT code, with a search for lower electronic states (158 atoms): 228 s on 16 vCPUs (AMD EPYC).", "RPBE single point in our DFT code, with a search for lower electronic states (158 atoms): 155 s on 16 vCPUs (AMD EPYC).", "HSE06-D3(BJ) single point in our DFT code, with a search for lower electronic states (158 atoms): 840 s on 16 vCPUs (Intel Xeon).", "rev-vdW-DF2 single points on 3 structures in our DFT code, with a search for lower electronic states (166 atoms): 820 s on 16 vCPUs (Intel Xeon).", "RPBE single points on 3 structures in our DFT code, with a search for lower electronic states (166 atoms): 411 s on 16 vCPUs (Intel Xeon).", "HSE06-D3(BJ) single points on 3 structures in our DFT code, with a search for lower electronic states (166 atoms): 3,075 s on 16 vCPUs (AMD EPYC).", "r²SCAN+rVV10 force constants by finite differences in our DFT code, 4 runs (158 to 166 atoms): 1,325 to 3,767 s each on 16 vCPUs (AMD EPYC, Intel Xeon).", "r²SCAN+rVV10 force constants by finite differences in our DFT code (8 atoms): 80 s on 8 vCPUs (AMD EPYC)."]}